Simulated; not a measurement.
{"formula": "BiNiSe", "space_group": "Pmn2_1", "property": "magnetic ground state among collinear orders", "method": {"name": "r²SCAN", "program": "dft", "known_error": "On metals of V to Ni other than oxides and halides in our tests, it told rightly whether a magnet has a net moment or is an antiferromagnet in 82 of 96, made strong magnets' net moments 14% too large on average, and gave moments to 13 of 22 that have no magnetic order. Its competing phases and elements may have used any of our builds. Put on one zero, their energies agreed within 0.13 meV per atom in nine of ten, but about one magnetic run in fifty ended in another state."}, "notes": ["The moments are spins alone, and a site's is that within a sphere whose radius is about 0.4 of its atom's shortest bond.", "The values with spin–orbit coupling rest on a further run, with no atom moved and the spins started along c. All the others leave it out.", "Moments that are too large can reverse the polarisation's sign, as they do in iron.", "In our tests r²SCAN made most magnetic metals' net moments too large, a few by over half. A weak moment can be several times too large, and even a large one may not be real."], "caution": "Some of these results are doubtful; see the notes after them.", "structure": {"cell": {"a": 3.873, "b": 5.162, "c": 6.243}, "sites": [["Bi", "2a", 0, 0.0262, 0], ["Ni", "2a", 0, 0.2863, 0.3665], ["Se", "2a", 0, 0.4644, 0.7282]], "relaxed_in": "r²SCAN", "starting_structure": "a calculated one from the Alexandria database"}, "values": {"magnetic_order": "ferromagnetic", "kind_of_order_is_decided_in_this_method": true, "net_moment_μB_per_formula_unit": 0.39, "magnetisation_T": 0.074, "site_moments_μB": {"Ni": 0.36, "Se": 0.05}, "spin_polarisation_at_fermi_level_percent": -16, "with_spin_orbit": {"sizes_of_spin_moments_μB": {"Ni": 0.44}, "net_spin_moment_μB_per_formula_unit": 0.49}, "without_it_on_the_same_k_points": {"sizes_of_spin_moments_μB": {"Ni": 0.43}, "net_spin_moment_μB_per_formula_unit": 0.47}, "list_of_orders": [{"order": "parallel spins", "energy_meV_per_magnetic_atom": 0}, {"order": "no moments", "energy_meV_per_magnetic_atom": 11.6}]}, "ground_state": {"method": "r²SCAN", "program": "dft", "energy_above_hull_meV_per_atom": 12}, "notes_on_the_results": {"notes": ["By their coarse meshes of k-points, the list's energies can be several meV off.", "The polarisation is averaged over about 0.1 eV, and is negative since it favours the minority spin.", "DFT often gives a metal weak moments that the real one lacks, so this one's may not be real.", "This is the lowest state found from 11 collinear starts. The list's distances and energies, per Ni, are from rougher runs with fewer k-points, on the structure relaxed from parallel spins. With the two compared states relaxed and with the full k-points, the best other state lies 7.0 meV per Ni higher."]}}